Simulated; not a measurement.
{"film": "amorphous In–Ga–Zn oxide (In:Ga:Zn = 10:1:1)", "defect": "an oxygen vacancy", "method": "Plane-wave PAW DFT in VASP 6.6.1, with the potentials In_d, Ga_d_GW, Zn, O and H, at 450 eV, in a periodic amorphous cell of about 72 metal atoms, made self-consistent at the one k-point (¼, ¼, ¼). Each run begins with a rough one in PBEsol, which in a charged cell gives a BRMIX warning, as it starts from neutral atoms. Every run is a single point at a structure that r²SCAN relaxed in our DFT code, in a cell that a learned potential had quenched. A defect's structure is a minimum from a search about one site. It needn't be the lowest there, nor its charge the stable one. The cell has one defect for about 100 O, and a uniform background cancels any charge. Its O are matched to the perfect film's by the least movement, which also names any vacant site, and a distance from the defect is from the nearest of that site and its H. The O K edge is the absorption of X-rays by one O's 1s electron, in the dipole approximation, as the mean of three polarisations. The cell is made self-consistent, without spin, with a whole 1s electron or half of one taken from that O and from the cell, in the meta-GGA r²SCAN or LAK. With that density held, the empty levels are found at four special k-points. A line's energy is its level, plus the cost in total energy of the whole hole in the same functional, plus one constant for each method, which puts crystalline ZnO's highest peak at 537.6 eV, the median of seven published spectra, which span 1.1 eV. Lines are Gaussians, 1 eV wide at half height, and there are no vibrations or excitations of a second electron. Everything is for 528 to 548 eV. The edge is where the cross-section first reaches 0.25 Mb, the mean energy is weighted by it, and a peak is a maximum that stands out by 3% of the highest. An initial-state shift is the depth of r²SCAN's 1s level with no hole, less the mean in the perfect cell. For that, the levels of the half of the atoms that lie furthest from the defect are aligned with the perfect cell's. The O is the hydroxyl's, or at a vacancy the one within 4 Å whose level the vacancy changes most, up or down. It's compared with the O at the same site of the perfect film. A film's spectrum would be the mean over all its O. In, Ga and Zn count as bonded to O within 2.65, 2.35 and 2.5 Å, and to H within 2.45, 2.2 and 2.25, and H to O within 1.3.", "film's_making": "The film is modelled by 7 cubic, periodic and stoichiometric cells of 177 atoms, with no surface and no hydrogen of their own. A learned potential cooled each from a melt, at 30 K/ps from 1,900 to 700 K, at no pressure. Most compositions were cooled more slowly, but those like this one then tend to crystallise. 1 more of this film's cells was dropped for beginning to crystallise. r²SCAN relaxed the cells to zero pressure, though a cube keeps a shear stress of about 1 GPa, and aged them: it put a vacancy (neutral, and +2) or a proton at each O, or a hydride beside each metal atom, relaxed, undid that and relaxed again, and kept any form that was over 0.04 eV lower with no O–O or metal–metal bond. A wider search can still find lower ones. A sputtered or ALD film isn't made so, and its structure may differ.", "known_errors": "At three sites in r²SCAN with a whole hole, a 3×3×3 mesh in place of the four k-points changed the cross-section by 1% on average, and moved the edge and peaks by at most 0.1 eV, though a faint peak can come or go. No larger cell was tried, and no second code has repeated a spectrum.", "lab_check": "Six measured peaks of crystalline β-Ga₂O₃, In₂O₃ and Mg(OH)₂ were compared with our nearest ones. On the scale that we had fixed beforehand, from the highest peaks of ZnO and MgO, r²SCAN's with a whole hole were 1.0 eV off on average, or 30% of the peaks' spacing, which misses our bar of 15%. That matched different peaks of MgO, so after seeing the spectra we set the scale here on ZnO alone. On it the miss is 0.5 eV (15%) with a whole hole in either functional, which is no fresh test. Half a hole does as well on the oxides, but gives no separate first peak in the hydroxide. The heights weren't checked, and we found no measured spectrum of a film like these or of a defect.", "series": "O K edges: oxygen vacancies in amorphous In–Ga–Zn oxide (In:Ga:Zn = 10:1:1)", "cell": {"name": "cell 4, site 170", "atoms_with_no_defect": "In60 Ga6 Zn6 O105", "side_Å": 13.36, "film's_density_g/cm³": 6.57}, "charge": "0", "metals_about_the_vacant_site_in_the_perfect_film": "In3", "atoms_within_4_Å_of_the_defect_or_described_below,_by_their_numbers_in_this_cell,_xyz_in_Å": "the vacant site: 0.00 0.00 0.00; In 39: 0.19 0.97 0.85; In 57: 0.55 -1.82 0.20; O 73: -0.27 1.99 -0.87; In 53: -0.13 0.62 -2.42; O 133: 0.97 -1.43 -2.01; O 144: -2.81 -0.54 0.91; O 78: -0.71 -2.11 2.11; O 95: -1.02 1.35 2.58; O 111: 2.55 -1.53 0.90; O 154: -0.91 -2.92 -0.83; O 151: 1.92 1.79 2.07; O 77: -1.56 -0.58 -3.18; O 175: -3.04 1.10 -1.56; In 18: -2.17 -0.38 2.86; In 5: -2.57 -2.56 0.34; O 97: 1.77 1.38 -2.89; In 35: 3.01 0.00 2.38; In 36: 3.29 1.52 -1.39; Ga 60: 0.00 -3.08 -2.53", "about_this_form": ["A wider search in r²SCAN has since found a lower form at this site and charge.", "In r²SCAN this form's highest filled level lies 0.3 to 0.7 eV under the conduction edge. ", "The perfect film here is a lower form of the cell, to which the search for this defect led.", "The film doesn't go back once this defect is undone, so its changes include a lasting rearrangement."], "O": "atom 151", "is": "the most changed O within 4 Å", "neighbours_(and_how_many_O_each_metal_has)": "In at 2.11 Å (6 O), In at 2.12 Å (4 O), Zn at 2.13 Å (4 O), In at 2.28 Å (3 O)", "from_the_defect_Å": 3.35, "in_the_perfect_film": "Zn at 1.94 Å (4 O), In at 2.03 Å (4 O), In at 2.03 Å (6 O)", "moved_from_there_Å": 0.27, "initial-state_shift_in_r²SCAN_eV": 0.67, "of_which_the_change_from_the_perfect_film_eV": 0.8, "absorption_in_the_perfect_film": {"cross-section_in_Mb_at_every_0.5_eV_from_528_eV": {"r²SCAN, whole hole": "0.00 0.00 0.00 0.00 0.01 0.05 0.16 0.35 0.55 0.75 0.77 0.65 0.60 0.61 0.71 0.86 0.96 0.84 0.67 0.65 0.63 0.55 0.53 0.55 0.52 0.46 0.42 0.39 0.39 0.39 0.38 0.34 0.30 0.28 0.30 0.32 0.34 0.37 0.40 0.41 0.39", "r²SCAN, half a hole": "0.00 0.00 0.00 0.01 0.04 0.11 0.21 0.31 0.47 0.65 0.76 0.84 0.76 0.67 0.71 0.84 1.04 1.03 0.85 0.79 0.76 0.73 0.73 0.72 0.66 0.58 0.52 0.50 0.50 0.49 0.46 0.40 0.35 0.35 0.36 0.36 0.38 0.41 0.43 0.42 0.41", "LAK, whole hole": "0.00 0.00 0.00 0.00 0.02 0.07 0.19 0.38 0.57 0.75 0.74 0.64 0.63 0.65 0.74 0.92 0.95 0.75 0.62 0.63 0.60 0.50 0.48 0.50 0.49 0.43 0.39 0.38 0.38 0.38 0.37 0.33 0.29 0.27 0.29 0.32 0.33 0.37 0.40 0.41 0.37"}, "peaks_in_eV_(and_Mb)": {"r²SCAN, whole hole": "532.7 (0.79), 536.0 (0.96)", "r²SCAN, half a hole": "533.5 (0.84), 536.2 (1.08)", "LAK, whole hole": "532.7 (0.78), 535.8 (0.97), 547.3 (0.41)"}, "edge_eV": {"r²SCAN, whole hole": 531.25, "r²SCAN, half a hole": 531.22, "LAK, whole hole": 531.17}, "mean_energy_eV": {"r²SCAN, whole hole": 538.34, "r²SCAN, half a hole": 538.48, "LAK, whole hole": 538.25}}, "absorption_with_the_defect": {"cross-section_in_Mb_at_every_0.5_eV_from_528_eV": {"r²SCAN, whole hole": "0.00 0.00 0.00 0.00 0.01 0.04 0.13 0.26 0.46 0.82 1.07 1.01 0.89 0.81 0.73 0.69 0.66 0.65 0.64 0.65 0.70 0.69 0.59 0.54 0.50 0.43 0.37 0.34 0.36 0.35 0.33 0.30 0.28 0.29 0.32 0.36 0.36 0.36 0.36 0.38 0.36", "r²SCAN, half a hole": "0.00 0.00 0.00 0.01 0.04 0.10 0.19 0.30 0.52 0.84 1.06 1.13 1.06 0.95 0.86 0.81 0.82 0.79 0.73 0.78 0.89 0.86 0.79 0.71 0.63 0.54 0.46 0.46 0.45 0.42 0.38 0.36 0.35 0.36 0.39 0.39 0.38 0.40 0.42 0.40 0.37", "LAK, whole hole": "0.00 0.00 0.00 0.00 0.01 0.06 0.15 0.27 0.48 0.83 1.07 1.02 0.91 0.79 0.68 0.64 0.63 0.62 0.61 0.61 0.67 0.65 0.56 0.51 0.48 0.41 0.35 0.33 0.35 0.36 0.33 0.30 0.28 0.28 0.30 0.34 0.36 0.36 0.36 0.37 0.35"}, "peaks_in_eV_(and_Mb)": {"r²SCAN, whole hole": "533.1 (1.08), 538.2 (0.71)", "r²SCAN, half a hole": "533.4 (1.13), 538.1 (0.90), 547.0 (0.42)", "LAK, whole hole": "533.1 (1.08), 538.2 (0.67)"}, "edge_eV": {"r²SCAN, whole hole": 531.48, "r²SCAN, half a hole": 531.3, "LAK, whole hole": 531.42}, "mean_energy_eV": {"r²SCAN, whole hole": 538.12, "r²SCAN, half a hole": 538.13, "LAK, whole hole": 538.07}}, "change_from_the_perfect_film_eV": {"edge": {"r²SCAN, whole hole": 0.23, "r²SCAN, half a hole": 0.08, "LAK, whole hole": 0.25}, "mean energy": {"r²SCAN, whole hole": -0.22, "r²SCAN, half a hole": -0.35, "LAK, whole hole": -0.18}}, "run_times": ["r²SCAN ground state, with core levels and field gradients, in VASP, 2 runs (176 to 177 atoms): 669 to 1,197 s each on 16 vCPUs (AMD EPYC).", "r²SCAN single point with a core hole, and its absorption at that density, in VASP, 2 runs (176 to 177 atoms): 2,452 to 2,951 s each on 16 vCPUs (AMD EPYC).", "r²SCAN single point with half a core hole, and its absorption at that density, in VASP, 2 runs (176 to 177 atoms): 2,391 to 2,564 s each on 16 vCPUs (AMD EPYC).", "LAK single point with a core hole, and its absorption at that density, in VASP, 2 runs (176 to 177 atoms): 2,332 to 2,589 s each on 16 vCPUs (Intel Xeon).", "LAK ground state, with core levels and field gradients, in VASP, 2 runs (176 to 177 atoms): 630 to 660 s each on 16 vCPUs (AMD EPYC, Intel Xeon)."]}